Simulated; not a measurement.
{"formula": "Cr2N", "space_group": "P2/c", "property": "electric field gradients and quadrupole couplings", "method": {"name": "r²SCAN", "program": "dft", "known_error": "In our tests on 74 crystals, none a known magnet or with a U, 83 quadrupole couplings lay typically 10% from the measured ones, but small ones can be far off, and in four salts with nearly degenerate d orbitals Fe's Mössbauer splittings were mostly 1.6 to 3 times too large."}, "notes": ["The gradients are for atoms at rest. Vzz is the tensor's principal value of largest size. A coupling is the size of eQVzz/h, for the isotope's tabulated quadrupole moment Q (Stone, IAEA, INDC(NDS)-0833, 2021).", "The gradients are those of the magnetic state, whose order, uneven filling of the orbitals or slight distortion can give a site a gradient or an asymmetry that the structure's symmetry forbids. Where it makes a site's atoms differ, the largest is given. An NQR line leaves out the hyperfine field of that order, which would split it.", "The remaining notes are on the crystal's structure and ground state.", "A non-collinear magnetic order, of which none was calculated, may be lower.", "r²SCAN can give a metal moments that are too large, or that the real one lacks, and can choose the wrong order.", "r²SCAN puts the magnetic metals Cr, Fe and Co too low in energy beside many of their compounds, so this crystal's energy above the hull may be too high."], "caution": "Some of these results are doubtful; see the notes after them.", "values": {"sites": {"Cr": {"Vzz_1e21_V_per_m2": 2.11, "asymmetry": 0.43, "isotope": "53Cr", "quadrupole_coupling_size_MHz": 7.66, "highest_NQR_line_MHz": 3.95}, "N": {"Vzz_1e21_V_per_m2": 0.65, "asymmetry": 0.49, "Vzz_axis": "at 49° to its shortest bond (to Cr)", "isotope": "14N", "quadrupole_coupling_size_MHz": 0.321, "highest_NQR_line_MHz": 0.28}}}, "structure": {"cell": {"a": 4.591, "b": 2.857, "c": 4.899, "beta": 90.82}, "sites": [["Cr", "4g", 0.2554, 0.2347, 0.0804], ["N", "2e", 0, 0.7428, 0.25]], "relaxed_in": "r²SCAN", "starting_structure": "a calculated one from the Alexandria database"}, "ground_state": {"method": "r²SCAN", "program": "dft", "energy_above_hull_meV_per_atom": 127, "magnetic_order": "antiferromagnetic"}, "notes_on_the_results": {"notes": ["By Löwdin's projections, N's p orbital along the axis of Vzz holds 1.42 electrons, and the two across it 1.44 each on average. These counts move charge from anions to cations, so they compare only between sites with like neighbours, and to about 0.03 electron. In our tests an imbalance of under 0.2 electron followed the gradient poorly.", "At Cr, a coarser mesh of k-points may change the gradient by up to a quarter, or by 0.04 × 10²¹ V/m² where it is small.", "The remaining notes are on the crystal's structure and ground state.", "The crystal's relaxation began in space group R-3m with 3 atoms in the primitive cell, and didn't keep that symmetry.", "The ground state's bands, in r²SCAN, touch or overlap only slightly, and that functional can close a real gap."]}, "run_times": {"this_property": ["r²SCAN single point with electric field gradients, 2 runs (12 atoms, spin-polarised): 61 s (660 k-points) and 90 s (1,440 k-points) on 16 vCPUs (AMD EPYC).", "r²SCAN single point (12 atoms, 2,000 k-points, spin-polarised): 2.3 min on 16 vCPUs (AMD EPYC).", "Together these used 77 vCPU-minutes."]}}